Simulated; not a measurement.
{"material": "Cr₃Ge on Ga₂AsSb(110)", "family": "metallic compounds on III–V and II–VI semiconductors", "design": {"semiconductor": "Ga2AsSb", "face": "(110)", "contact": "Cr3Ge"}, "name": "Cr₃Ge on Ga₂AsSb(110)", "semiconductor": "Ga2AsSb", "semiconductor_face": "(110)", "contact": "Cr3Ge", "contact_structure": "A15", "contact_space_group": "Pm-3n", "spin": "none, so any magnetic order is left out", "terminating_element": null, "segregated_element": null, "method": "Periodic cells of alternating semiconductor and contact, each with two interfaces and its own orientation of the contact, which takes the strain. The learned potential PET-MAD chose each cell's endings and arrangement. Our DFT code then relaxed all but the semiconductor's middle in r²SCAN (PAW, 480 eV). A barrier joins r²SCAN's Fermi level to the bulk's HSE06 band edges through the electrostatic potential in that middle, with spin–orbit coupling in the valence edge. It and the interface energy are means of the cell's two interfaces. The interface energy is against the bulk semiconductor and the strained contact, whose strain energy is the learned potential's, at the chemical potentials given, which are in the middle of any range that is left free, and against the pure element for any added atoms. That with no reservoir has each cell at the potentials that favour it least, of those that the two crystals allow with the difference between the two mixed elements held as given. A relaxation has settled once its forces are under 0.12 eV/Å and the next step promises under 0.03 eV, or once they are under 0.35 eV/Å and two steps have gained under 0.03 eV.", "check_against_measurements": {"summary": "This method failed its comparison with measurements on such contacts. Against 47 published barriers of cleanly laid contacts on III–V crystals, nearly all pure metals and two on an antimony-covered face, it was 0.30 eV off (root mean square), and 0.19 eV too low on average. The difference between two contacts on one crystal was 0.22 eV off, which is worse than the 0.17 eV of predicting none, though the difference between two semiconductors under one metal did beat that. These compounds, the ordered alloys and interface energies are unchecked. So these values are this method's, and aren't known to be a real contact's.", "properties": {}}, "notes": ["with one cell, the barrier is that of the arrangement found, and another search could give a different one", "arsenic's chemical potential is against its layers as r²SCAN relaxed them, which lie much further apart than in grey arsenic", "every interface is clean and at 0 K; the search lets the outer 3 to 4 Å of each crystal mix, which for a reactive metal can take up most or all of the contact, as that may be only 11 Å thick", "the search is short and can miss the lowest arrangement, and the barriers have no image lowering or band bending", "the k-mesh is shifted to leave out the zone's centre, so states at a band's very edge aren't sampled; a negative barrier means that the Fermi level lies in the band, and its size is rough", "VASP supplied the band edges' small steps from the k-mesh to the true extrema, and the spin–orbit shift", "the two mixed elements' chemical potentials differ as the energies of formation of GaAs and GaSb do, or as nearly as the contact allows", "Ga₂AsSb is an ordered crystal, which stands for the alloy with equal parts", "a parent compound's calculated gap is 0.2 to 0.4 eV too narrow, so this crystal's is probably narrower than the real alloy's"], "caution": "Some of these results are doubtful; see the notes after them.", "electron_barrier_eV": 0.15, "hole_barrier_eV": 0.27, "hse06_band_gap_eV": 0.41, "interface_energy_J_per_m2": 1.78, "interface_energy_with_no_reservoir_J_per_m2": 1.89, "values_are": "means over the cells", "cells_without_a_result": 0, "barrier_standard_error_eV": 0.23, "barrier_standard_error_is": "from the difference between a cell's two interfaces", "chemical_potentials_against_the_elements_eV": {"Ga": -0.2, "As": -0.63, "Sb": -0.2, "Cr": -0.07, "Ge": -0.22}, "cells": [{"contact_face": "(110)", "contact_strains_percent": [6.1, 6.1], "area_angstrom2": 98.6, "formula": "As27Cr88Ga56Ge24Sb28", "electron_barrier_eV": 0.15, "hole_barrier_eV": 0.27, "interface_energy_J_per_m2": 1.78, "rough_electron_barriers_at_the_semiconductors_upper_and_lower_faces_from_the_field_in_its_middle_eV": [0.37, -0.08], "k_mesh": [4, 2, 1], "largest_force_eV_per_angstrom": 0.105, "relaxation_settled": true, "thickest_mixed_layer_angstrom": 0.0, "contact_atoms": 112, "contact_atoms_over_3.6_angstrom_from_the_semiconductors": 75, "structure_from_the_learned_potential": {"lattice_angstrom": [[8.351, 0.0, 0.0], [0.0, 11.811, 0.0], [-3.82, -1.402, 43.086]], "species": ["Cr", "Cr", "Cr", "Cr", "Cr", "Cr", "Ge", "Ge", "Ge", "Ge", "Ge", "Ge", "Cr", "Cr", "Cr", "Cr", "Cr", "Cr", "Cr", "Cr", "Cr", "Cr", "Cr", "Cr", "Cr", "Cr", "Cr", "Cr", "Cr", "Ga", "Ga", "As", "Ga", "As", "As", "Ga", "As", "Sb", "Ga", "Ga", "Ga", "Sb", "Sb", "Sb", "Ga", "As", "As", "As", "Ga", "Ga", "As", "Ga", "Ga", "Ga", "Ga", "Ga", "Ga", "Sb", "Sb", "Sb", "Sb", "As", "Ga", "As", "Ga", "As", "Ga", "As", "Ga", "Ga", "Sb", "Ga", "Sb", "Ga", "Sb", "Ga", "Sb", "As", "Ga", "As", "Ga", "As", "Ga", "As", "Ga", "Ga", "Sb", "Ga", "Sb", "Ga", "Sb", "Ga", "Sb", "As", "Ga", "As", "Ga", "As", "Ga", "As", "Ga", "Ga", "Sb", "Ga", "Sb", "Ga", "Sb", "Ga", "Sb", "As", "As", "As", "As", "Ga", "Ga", "Ga", "Ga", "Ga", "Ga", "Sb", "Ga", "Sb", "Ga", "Sb", "Sb", "Ga", "Ga", "As", "Ga", "Ga", "As", "Sb", "Ga", "Sb", "Sb", "Ga", "Ga", "As", "Ga", "Sb", "Cr", "Cr", "Cr", "Cr", "Cr", "Cr", "Cr", "Cr", "Cr", "Cr", "Cr", "Cr", "Cr", "Cr", "Cr", "Cr", "Cr", "Ge", "Ge", "Ge", "Ge", "Ge", "Ge", "Cr", "Cr", "Cr", "Cr", "Cr", "Cr", "Cr", "Cr", "Cr", "Cr", "Cr", "Cr", "Cr", "Cr", "Cr", "Cr", "Cr", "Cr", "Ge", "Ge", "Ge", "Ge", "Ge", "Ge", "Cr", "Cr", "Cr", "Cr", "Cr", "Cr", "Cr", "Cr", "Cr", "Cr", "Cr", "Cr", "Cr", "Cr", "Cr", "Cr", "Cr", "Cr", "Ge", "Ge", "Ge", "Ge", "Ge", "Ge", "Cr", "Cr", "Cr", "Cr", "Cr", "Cr", "Cr", "Cr", "Cr", "Cr", "Cr", "Cr"], "cartesian_positions_angstrom": [[3.929, 10.345, -17.681], [6.698, 6.466, -17.652], [1.19, 11.413, -17.671], [3.984, 7.426, -17.627], [6.811, 3.529, -17.613], [1.163, 2.544, -17.594], [6.074, 8.945, -16.958], [3.235, 1.024, -16.94], [7.412, 1.073, -16.912], [1.879, 8.936, -16.908], [4.675, 4.898, -16.9], [0.441, 5.058, -16.86], [2.566, 6.43, -16.168], [8.037, 10.353, -16.077], [5.436, 11.44, -16.065], [8.255, 7.569, -16.029], [2.593, 3.573, -16.023], [5.214, 2.382, -15.982], [5.39, 6.971, -15.544], [4.008, 9.042, -15.48], [1.105, 0.917, -15.441], [2.568, 10.867, -15.396], [6.693, 5.098, -15.359], [8.197, 2.965, -15.37], [1.499, 4.951, -14.634], [3.945, 1.339, -14.642], [6.704, 9.526, -14.63], [6.707, 0.384, -14.611], [1.118, 8.52, -14.561], [4.277, 4.82, -14.197], [3.293, 7.259, -13.97], [1.897, 2.589, -13.883], [7.269, 7.133, -13.831], [0.506, 10.843, -13.787], [4.59, 10.759, -13.766], [6.122, 2.816, -13.742], [7.871, 4.569, -13.283], [1.855, 7.492, -11.731], [4.033, 5.701, -11.682], [0.124, 11.773, -11.463], [4.277, 11.68, -11.434], [6.103, 7.391, -11.473], [6.33, 1.492, -11.471], [2.214, 1.536, -11.425], [8.205, 5.844, -11.133], [0.03, 10.354, -9.425], [4.172, 4.508, -9.429], [4.178, 10.315, -9.39], [2.098, 8.952, -9.494], [6.296, 9.009, -9.402], [0.02, 4.372, -9.223], [6.236, 3.099, -9.361], [2.158, 3.105, -9.324], [8.345, 11.704, -7.307], [4.172, 11.689, -7.293], [4.179, 5.828, -7.299], [0.008, 5.84, -7.239], [2.094, 7.406, -7.356], [6.27, 7.402, -7.322], [6.247, 1.463, -7.316], [2.093, 1.455, -7.304], [0.0, 10.334, -5.22], [6.264, 8.96, -5.22], [0.0, 4.429, -5.22], [6.264, 3.055, -5.22], [4.176, 10.334, -5.22], [2.088, 8.96, -5.22], [4.176, 4.429, -5.22], [2.088, 3.055, -5.22], [0.0, 11.708, -3.132], [6.264, 7.381, -3.132], [0.0, 5.803, -3.132], [6.264, 1.476, -3.132], [4.176, 11.708, -3.132], [2.088, 7.381, -3.132], [4.176, 5.803, -3.132], [2.088, 1.476, -3.132], [0.0, 10.334, -1.044], [6.264, 8.96, -1.044], [0.0, 4.429, -1.044], [6.264, 3.055, -1.044], [4.176, 10.334, -1.044], [2.088, 8.96, -1.044], [4.176, 4.429, -1.044], [2.088, 3.055, -1.044], [0.0, 11.708, 1.044], [6.264, 7.381, 1.044], [0.0, 5.803, 1.044], [6.264, 1.476, 1.044], [4.176, 11.708, 1.044], [2.088, 7.381, 1.044], [4.176, 5.803, 1.044], [2.088, 1.476, 1.044], [0.0, 10.334, 3.132], [6.264, 8.96, 3.132], [0.0, 4.429, 3.132], [6.264, 3.055, 3.132], [4.176, 10.334, 3.132], [2.088, 8.96, 3.132], [4.176, 4.429, 3.132], [2.088, 3.055, 3.132], [0.0, 11.708, 5.22], [6.264, 7.381, 5.22], [0.0, 5.803, 5.22], [6.264, 1.476, 5.22], [4.176, 11.708, 5.22], [2.088, 7.381, 5.22], [4.176, 5.803, 5.22], [2.088, 1.476, 5.22], [4.158, 4.373, 7.215], [0.002, 4.36, 7.231], [4.18, 10.373, 7.334], [8.355, 10.417, 7.372], [2.089, 9.002, 7.309], [6.249, 3.017, 7.322], [6.302, 8.962, 7.34], [2.076, 2.98, 7.364], [4.234, 5.681, 9.288], [0.137, 5.547, 9.38], [2.118, 7.265, 9.298], [4.176, 11.855, 9.369], [6.379, 7.188, 9.344], [8.256, 11.939, 9.431], [6.158, 1.758, 9.623], [2.044, 1.702, 9.693], [1.265, 4.032, 11.094], [4.488, 4.048, 11.174], [4.097, 10.214, 11.286], [1.985, 8.913, 11.298], [6.241, 8.895, 11.302], [8.266, 10.35, 11.415], [5.664, 1.09, 12.834], [2.761, 4.776, 13.033], [2.137, 7.473, 13.578], [6.502, 7.525, 13.582], [3.875, 11.017, 13.628], [5.058, 3.65, 13.678], [0.362, 3.839, 13.651], [7.658, 11.115, 13.744], [1.821, 1.067, 14.015], [4.378, 6.07, 14.593], [6.992, 5.137, 14.65], [7.161, 2.167, 14.648], [1.573, 9.964, 14.655], [4.339, 8.798, 14.695], [4.362, 1.606, 15.354], [2.96, 3.563, 15.396], [1.49, 5.444, 15.366], [5.715, 11.43, 15.4], [0.131, 7.506, 15.446], [7.097, 9.397, 15.516], [2.829, 10.84, 15.98], [0.115, 11.934, 16.044], [5.734, 4.128, 16.06], [3.037, 8.036, 16.072], [5.654, 6.985, 16.113], [0.065, 3.103, 16.097], [2.21, 1.589, 16.851], [3.6, 5.555, 16.882], [6.396, 1.639, 16.899], [7.79, 5.547, 16.931], [0.861, 9.446, 16.938], [5.008, 9.53, 16.954], [7.156, 11.001, 17.558], [4.366, 0.182, 17.617], [4.251, 3.069, 17.627], [1.579, 4.093, 17.648], [7.115, 8.045, 17.658], [1.478, 6.972, 17.68], [4.33, 7.503, 18.45], [7.112, 3.571, 18.438], [1.548, 11.46, 18.404], [5.692, 5.549, 18.447], [0.152, 1.634, 18.412], [2.922, 9.503, 18.443], [5.704, 9.97, 19.301], [0.207, 6.068, 19.239], [2.951, 2.144, 19.21], [0.123, 8.982, 19.264], [2.898, 5.027, 19.23], [5.663, 1.093, 19.216], [2.261, 7.535, 19.996], [5.018, 3.573, 19.977], [7.799, 11.466, 19.955], [6.426, 7.493, 19.998], [0.84, 3.581, 19.991], [3.602, 11.487, 19.975], [4.349, 6.054, 20.749], [7.134, 2.127, 20.765], [1.554, 9.997, 20.731], [4.353, 9.024, 20.709], [7.067, 5.015, 20.774], [1.497, 1.109, 20.75], [1.547, 5.554, 21.538], [4.324, 1.616, 21.546], [7.109, 9.497, 21.537], [2.933, 3.587, 21.54], [5.714, 11.468, 21.54], [0.153, 7.527, 21.544], [2.918, 8.004, 22.365], [5.756, 4.091, 22.328], [0.161, 11.983, 22.319], [5.693, 7.003, 22.331], [0.109, 3.058, 22.33], [2.933, 10.977, 22.345], [7.813, 5.547, 23.099], [2.231, 1.633, 23.106], [5.014, 9.471, 23.08], [3.652, 5.538, 23.096], [6.398, 1.623, 23.123], [0.848, 9.526, 23.082], [1.58, 4.119, 23.86], [4.33, 11.962, 23.832], [7.158, 8.03, 23.844], [1.549, 7.036, 23.79], [4.285, 3.05, 23.891], [7.049, 10.944, 23.832], [7.102, 3.583, 24.683], [1.529, 11.472, 24.65], [4.337, 7.518, 24.637], [0.148, 1.602, 24.638], [2.935, 9.501, 24.623], [5.724, 5.558, 24.657]]}, "structure_relaxed_in_r2scan": {"lattice_angstrom": [[8.351, 0.0, 0.0], [0.0, 11.811, 0.0], [-3.765, -1.388, 43.062]], "species": ["Cr", "Cr", "Cr", "Cr", "Cr", "Cr", "Ge", "Ge", "Ge", "Ge", "Ge", "Ge", "Cr", "Cr", "Cr", "Cr", "Cr", "Cr", "Cr", "Cr", "Cr", "Cr", "Cr", "Cr", "Cr", "Cr", "Cr", "Cr", "Cr", "Ga", "Ga", "As", "Ga", "As", "As", "Ga", "As", "Sb", "Ga", "Ga", "Ga", "Sb", "Sb", "Sb", "Ga", "As", "As", "As", "Ga", "Ga", "As", "Ga", "Ga", "Ga", "Ga", "Ga", "Ga", "Sb", "Sb", "Sb", "Sb", "As", "Ga", "As", "Ga", "As", "Ga", "As", "Ga", "Ga", "Sb", "Ga", "Sb", "Ga", "Sb", "Ga", "Sb", "As", "Ga", "As", "Ga", "As", "Ga", "As", "Ga", "Ga", "Sb", "Ga", "Sb", "Ga", "Sb", "Ga", "Sb", "As", "Ga", "As", "Ga", "As", "Ga", "As", "Ga", "Ga", "Sb", "Ga", "Sb", "Ga", "Sb", "Ga", "Sb", "As", "As", "As", "As", "Ga", "Ga", "Ga", "Ga", "Ga", "Ga", "Sb", "Ga", "Sb", "Ga", "Sb", "Sb", "Ga", "Ga", "As", "Ga", "Ga", "As", "Sb", "Ga", "Sb", "Sb", "Ga", "Ga", "As", "Ga", "Sb", "Cr", "Cr", "Cr", "Cr", "Cr", "Cr", "Cr", "Cr", "Cr", "Cr", "Cr", "Cr", "Cr", "Cr", "Cr", "Cr", "Cr", "Ge", "Ge", "Ge", "Ge", "Ge", "Ge", "Cr", "Cr", "Cr", "Cr", "Cr", "Cr", "Cr", "Cr", "Cr", "Cr", "Cr", "Cr", "Cr", "Cr", "Cr", "Cr", "Cr", "Cr", "Ge", "Ge", "Ge", "Ge", "Ge", "Ge", "Cr", "Cr", "Cr", "Cr", "Cr", "Cr", "Cr", "Cr", "Cr", "Cr", "Cr", "Cr", "Cr", "Cr", "Cr", "Cr", "Cr", "Cr", "Ge", "Ge", "Ge", "Ge", "Ge", "Ge", "Cr", "Cr", "Cr", "Cr", "Cr", "Cr", "Cr", "Cr", "Cr", "Cr", "Cr", "Cr"], "cartesian_positions_angstrom": [[3.868, 10.344, -17.664], [6.659, 6.446, -17.656], [1.166, 11.414, -17.662], [3.959, 7.442, -17.663], [6.747, 3.548, -17.608], [1.14, 2.533, -17.624], [6.039, 8.931, -16.953], [3.209, 1.052, -16.95], [7.38, 1.109, -16.903], [1.825, 8.899, -16.876], [4.611, 4.915, -16.897], [0.397, 5.019, -16.859], [2.548, 6.365, -16.183], [7.993, 10.352, -16.12], [5.413, 11.459, -16.146], [8.189, 7.545, -16.077], [2.549, 3.548, -16.048], [5.149, 2.44, -16.002], [5.362, 6.95, -15.54], [3.972, 9.098, -15.494], [1.074, 0.927, -15.442], [2.562, 10.882, -15.416], [6.622, 5.127, -15.359], [8.198, 2.946, -15.354], [1.454, 4.988, -14.648], [3.851, 1.287, -14.636], [6.658, 9.521, -14.654], [6.666, 0.4, -14.629], [1.088, 8.532, -14.546], [4.195, 4.798, -14.202], [3.264, 7.286, -14.015], [1.868, 2.606, -13.887], [7.275, 7.179, -13.836], [0.426, 10.834, -13.789], [4.617, 10.795, -13.779], [6.089, 2.827, -13.779], [7.831, 4.586, -13.285], [1.857, 7.455, -11.751], [4.043, 5.611, -11.712], [0.167, 11.799, -11.471], [4.312, 11.647, -11.421], [6.09, 7.37, -11.482], [6.341, 1.49, -11.507], [2.275, 1.542, -11.43], [8.194, 5.847, -11.098], [0.056, 10.361, -9.433], [4.18, 4.522, -9.408], [4.191, 10.299, -9.362], [2.113, 8.934, -9.534], [6.316, 9.005, -9.431], [0.016, 4.352, -9.215], [6.226, 3.083, -9.384], [2.169, 3.112, -9.329], [8.354, 11.703, -7.314], [4.176, 11.689, -7.289], [4.191, 5.837, -7.288], [0.016, 5.837, -7.239], [2.1, 7.41, -7.368], [6.284, 7.412, -7.335], [6.252, 1.463, -7.323], [2.1, 1.456, -7.307], [0.0, 10.334, -5.22], [6.264, 8.96, -5.22], [0.0, 4.429, -5.22], [6.264, 3.055, -5.22], [4.176, 10.334, -5.22], [2.088, 8.96, -5.22], [4.176, 4.429, -5.22], [2.088, 3.055, -5.22], [0.0, 11.708, -3.132], [6.264, 7.381, -3.132], [0.0, 5.803, -3.132], [6.264, 1.476, -3.132], [4.176, 11.708, -3.132], [2.088, 7.381, -3.132], [4.176, 5.803, -3.132], [2.088, 1.476, -3.132], [0.0, 10.334, -1.044], [6.264, 8.96, -1.044], [0.0, 4.429, -1.044], [6.264, 3.055, -1.044], [4.176, 10.334, -1.044], [2.088, 8.96, -1.044], [4.176, 4.429, -1.044], [2.088, 3.055, -1.044], [0.0, 11.708, 1.044], [6.264, 7.381, 1.044], [0.0, 5.803, 1.044], [6.264, 1.476, 1.044], [4.176, 11.708, 1.044], [2.088, 7.381, 1.044], [4.176, 5.803, 1.044], [2.088, 1.476, 1.044], [0.0, 10.334, 3.132], [6.264, 8.96, 3.132], [0.0, 4.429, 3.132], [6.264, 3.055, 3.132], [4.176, 10.334, 3.132], [2.088, 8.96, 3.132], [4.176, 4.429, 3.132], [2.088, 3.055, 3.132], [0.0, 11.708, 5.22], [6.264, 7.381, 5.22], [0.0, 5.803, 5.22], [6.264, 1.476, 5.22], [4.176, 11.708, 5.22], [2.088, 7.381, 5.22], [4.176, 5.803, 5.22], [2.088, 1.476, 5.22], [4.147, 4.383, 7.216], [-0.015, 4.354, 7.22], [4.173, 10.37, 7.33], [8.336, 10.415, 7.37], [2.077, 9.004, 7.315], [6.229, 3.013, 7.327], [6.292, 8.952, 7.353], [2.067, 2.987, 7.357], [4.229, 5.656, 9.329], [0.137, 5.535, 9.381], [2.114, 7.254, 9.288], [4.131, 11.845, 9.376], [6.377, 7.168, 9.352], [8.241, 11.931, 9.435], [6.122, 1.743, 9.625], [2.012, 1.699, 9.679], [1.326, 4.042, 11.087], [4.713, 3.963, 11.143], [4.046, 10.179, 11.262], [1.926, 8.877, 11.308], [6.212, 8.899, 11.284], [8.234, 10.35, 11.414], [5.65, 1.076, 12.896], [2.763, 4.681, 13.068], [2.2, 7.439, 13.607], [6.486, 7.543, 13.58], [3.843, 10.991, 13.61], [5.101, 3.672, 13.66], [0.249, 3.898, 13.608], [7.689, 11.132, 13.75], [1.848, 1.078, 13.986], [4.418, 6.04, 14.649], [6.947, 5.17, 14.673], [7.184, 2.182, 14.658], [1.616, 9.956, 14.684], [4.36, 8.816, 14.73], [4.381, 1.601, 15.383], [3.067, 3.557, 15.444], [1.508, 5.377, 15.372], [5.721, 11.422, 15.395], [0.132, 7.534, 15.471], [7.127, 9.388, 15.512], [2.87, 10.891, 16.023], [0.165, 11.965, 16.026], [5.724, 4.108, 16.1], [3.033, 8.063, 16.115], [5.653, 6.989, 16.167], [0.131, 3.145, 16.111], [2.208, 1.593, 16.855], [3.594, 5.584, 16.914], [6.453, 1.626, 16.892], [7.784, 5.559, 16.928], [0.878, 9.497, 16.94], [5.036, 9.534, 16.959], [7.165, 10.995, 17.578], [4.393, 0.213, 17.614], [4.263, 3.069, 17.64], [1.592, 4.102, 17.647], [7.146, 8.051, 17.658], [1.468, 6.984, 17.666], [4.343, 7.515, 18.436], [7.125, 3.582, 18.426], [1.572, 11.48, 18.409], [5.699, 5.541, 18.441], [0.172, 1.642, 18.42], [2.951, 9.497, 18.425], [5.759, 9.989, 19.27], [0.209, 6.081, 19.243], [2.978, 2.141, 19.213], [0.124, 8.983, 19.254], [2.919, 5.034, 19.247], [5.682, 1.098, 19.212], [2.269, 7.54, 19.976], [5.036, 3.579, 19.982], [7.816, 11.47, 19.958], [6.419, 7.51, 19.987], [0.852, 3.588, 19.988], [3.64, 11.462, 19.958], [4.354, 6.062, 20.756], [7.155, 2.128, 20.753], [1.572, 10.003, 20.733], [4.339, 9.013, 20.732], [7.08, 5.038, 20.754], [1.52, 1.104, 20.739], [1.556, 5.563, 21.521], [4.327, 1.614, 21.513], [7.121, 9.494, 21.532], [2.941, 3.585, 21.54], [5.729, 11.468, 21.533], [0.161, 7.535, 21.532], [2.945, 8.016, 22.321], [5.754, 4.098, 22.314], [0.193, 11.983, 22.305], [5.702, 7.007, 22.315], [0.126, 3.069, 22.315], [2.937, 10.982, 22.31], [7.81, 5.547, 23.078], [2.254, 1.63, 23.094], [5.013, 9.479, 23.072], [3.652, 5.546, 23.082], [6.412, 1.628, 23.085], [0.868, 9.515, 23.075], [1.591, 4.12, 23.838], [4.356, 11.962, 23.818], [7.16, 8.036, 23.842], [1.537, 7.02, 23.792], [4.306, 3.062, 23.869], [7.058, 10.95, 23.815], [7.115, 3.582, 24.657], [1.562, 11.469, 24.626], [4.35, 7.514, 24.623], [0.162, 1.632, 24.621], [2.95, 9.528, 24.64], [5.719, 5.57, 24.647]]}}], "notes_on_the_results": {"notes": ["at electron barriers under 0.19 eV the Fermi level is inside r²SCAN's own conduction band, whose electrons may hold the barrier up", "the search could add or remove atoms at the chemical potentials given, as if from a reservoir, and the interface energy includes what that gained; had the two crystals been their only source, with pure elements left over or the alloy's proportions shifted, the same cells would give 1.89 J/m², or less if those elements reacted in turn"]}, "run_times": ["structure search with the learned potential PET-MAD (223 atoms): 1,075 s on 16 vCPUs (AMD EPYC).", "r²SCAN relaxation in our DFT code (223 atoms): 355 s on 60 vCPUs (AMD EPYC).", "r²SCAN single point in our DFT code (223 atoms): 2,444 s on 60 vCPUs (Intel Xeon)."]}